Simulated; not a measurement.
{"series": "F atoms in place of O in amorphous In–Ga–Zn oxide (In:Ga:Zn = 4:1:1)", "what_changes": "the site, named by the metals about the O that was taken out", "about": "These values are gathered from the members' own records, and the series may have further members that aren't given here. A pair of members is compared in the methods that have both. The methods disagree on it if two put it in opposite orders, each by more than any stated margin, and it's otherwise too close to tell if one is within that margin. Signs are counted likewise. A percentage is null where the mean size is within the margin. Agreement between methods doesn't show that they're right.", "quantities": [{"quantity": "the level (+1/−1) from the conduction edge, in eV", "methods_and_checks": ["Plane-wave PAW DFT in our DFT code, in periodic amorphous cells of about 72 metal atoms that a learned potential quenched and r²SCAN relaxed. r²SCAN found the structures, and the hybrids are single points there. DD-PBE0 has 1/ε∞ of exact exchange, and HISS is a double range-separated hybrid. Each site is an O that was chosen at random, apart from its cell's others. \"HSE06, relaxed\" is no single point, but has each structure converged again in HSE06. At each charge DFT relaxed starting structures about the site. Where a first round of those gave a form of the wanted sort, with an even number of electrons, a learned potential proposed more. The lowest form of that sort was taken, which needn't be the lowest in the cell. Where hops were searched, it then settled, step by step, into any lower minimum that it reaches with its charge kept, either over less than 0.2 eV or, if that minimum is no hop away, by a way no higher than its lowest hop. The film wasn't annealed about it. At +1 it's the ion F⁻ at the chosen O's site, or within 2.5 Å of it. At −1, r²SCAN searched for a form that traps two further electrons on metals, of which one lies within 4.2 Å of that site or of the ion. Where there is none, or the level (+1/−1) lies over the conduction edge, it's a shallow donor as far as this search shows, and any such trap is at most metastable. Its starts had the ion at or beside its site, so that form and level are for an ion that has had no time to diffuse away. Parting into a neutral vacancy and a distant ion is often lower, and is estimated apart, where both were calculated. That adds the vacancy's formation energy to that of the added ion that is its cell's lowest in r²SCAN, with no interaction or barrier. Charge 0 wasn't searched, since all three traps of one electron that we tested gave it to the band in a larger cell. A formation energy has the Fermi level at the same method's conduction edge, counts F from ½F₂ and O from ½O₂ at rest, and has Kumagai and Oba's correction for a charge's images. A level (q/q′) is the Fermi level at which those charges' lowest forms tie. Unless they say otherwise, levels are counted from the same method's conduction edge in the perfect cell, with its atoms at rest, so a positive one is in the band. The valence edge is that cell's highest filled level, and a level under it means that the holes would rather be in the band. Two charges' forms may lie at different places, and what is calculated from both then includes the energy of that move. A site that has no such form, as one that traps nothing, has no value. At 30 sites of ten such defects in three compositions, r²SCAN's search was repeated with up to twice the starts and other random shakes. Of their 55 forms, 51 kept their energy within 0.05 eV. The other four differed by 0.3 to 0.5 eV (20 to 35% of r²SCAN's mean gap), two each way, so a search can miss a lower form. The two that fell were among the five traps beside F or Cl, so the level (+1/−1) may well be too high, there by 0.15 eV. In cells four times as large, relaxed again in r²SCAN at the lower cutoff and with no new search, 55 formation energies moved by 0.13 eV, and 39 levels by 0.12 (root mean squares; both about 9% of that gap). Those of charged added O, of two holes and of two trapped electrons moved by up to 0.5. At the same structures, 16 r²SCAN levels differed in VASP by 0.04 eV, and 47 formation energies by 0.08 (root mean squares; 3 and 6% of that gap). From each method's conduction edge, 27 two-electron levels of added O, and of N, F or Cl in an O's place, lay on average 0.60 eV higher in r²SCAN than in the RPA with G₀W₀'s edge, and 0.42 higher in HSE06 (20 and 14% of G₀W₀'s gap). DD-PBE0's and HISS's differed from the RPA's by 2 and 4% of it (root mean squares). No energy or level of this defect in an amorphous film was compared with a measurement, so those and their trends with composition are unchecked. In crystals, the enthalpies of making ZnF₂ and GaF₃ from their metals' oxides and F₂, with O₂ given off, were compared with measured ones, at 298 K and with r²SCAN's harmonic modes. HSE06's were 2.5% off (0.05 eV for each F; a root mean square), within our bar of 0.2 eV, r²SCAN's and DD-PBE0's 3%, and HISS's 6%. In crystalline In₂O₃ and ZnO, r²SCAN's search found no form that traps further electrons. That agrees with measured films of In₂O₃ and (Mg,Zn)O, in which F is a shallow donor, though most of their F gives no carrier. HSE06's gap of amorphous InGaZnO₄ is 21% under measured ones, and DD-PBE0's and HISS's are 8 to 9% over."], "members": [{"member": "cell 1, site 140 (InGa2)", "note": "One of its forms is shallow in r²SCAN."}, {"member": "cell 1, site 98 (In4)", "note": "A form of it settled lower while its hops were searched. One of its forms is shallow in r²SCAN."}, {"member": "cell 2, site 136 (In4)", "note": "One of its forms is shallow in r²SCAN."}, {"member": "cell 2, site 171 (In3Ga)", "note": "One of its forms is shallow in r²SCAN."}, {"member": "cell 3, site 166 (In2GaZn)", "note": "r²SCAN found no trap at it."}, {"member": "cell 3, site 84 (In3Ga)", "note": "One of its forms is shallow in r²SCAN."}, {"member": "cell 4, site 133 (In3Zn)", "note": "One of its forms is shallow in r²SCAN."}, {"member": "cell 4, site 168 (In2GaZn)", "note": "One of its forms is shallow in r²SCAN."}, {"member": "cell 5, site 103 (In3)", "note": "One of its forms is shallow in r²SCAN."}, {"member": "cell 5, site 151 (In2Ga)", "note": "One of its forms is shallow in r²SCAN."}, {"member": "cell 6, site 170 (In3)", "note": "r²SCAN found no trap at it."}, {"member": "cell 6, site 86 (In3Zn)", "note": "One of its forms is shallow in r²SCAN."}, {"member": "cell 7, site 106 (In3)", "note": "Its charges' forms lie 2.1 Å apart. A form of it settled lower while its hops were searched. One of its forms is shallow in r²SCAN."}, {"member": "cell 7, site 169 (In4)", "note": "r²SCAN found no trap at it."}]}, {"quantity": "the formation energy at charge +1, in eV", "methods_and_checks": ["Plane-wave PAW DFT in our DFT code, in periodic amorphous cells of about 72 metal atoms that a learned potential quenched and r²SCAN relaxed. r²SCAN found the structures, and the hybrids are single points there. DD-PBE0 has 1/ε∞ of exact exchange, and HISS is a double range-separated hybrid. Each site is an O that was chosen at random, apart from its cell's others. \"HSE06, relaxed\" is no single point, but has each structure converged again in HSE06. At each charge DFT relaxed starting structures about the site. Where a first round of those gave a form of the wanted sort, with an even number of electrons, a learned potential proposed more. The lowest form of that sort was taken, which needn't be the lowest in the cell. Where hops were searched, it then settled, step by step, into any lower minimum that it reaches with its charge kept, either over less than 0.2 eV or, if that minimum is no hop away, by a way no higher than its lowest hop. The film wasn't annealed about it. At +1 it's the ion F⁻ at the chosen O's site, or within 2.5 Å of it. At −1, r²SCAN searched for a form that traps two further electrons on metals, of which one lies within 4.2 Å of that site or of the ion. Where there is none, or the level (+1/−1) lies over the conduction edge, it's a shallow donor as far as this search shows, and any such trap is at most metastable. Its starts had the ion at or beside its site, so that form and level are for an ion that has had no time to diffuse away. Parting into a neutral vacancy and a distant ion is often lower, and is estimated apart, where both were calculated. That adds the vacancy's formation energy to that of the added ion that is its cell's lowest in r²SCAN, with no interaction or barrier. Charge 0 wasn't searched, since all three traps of one electron that we tested gave it to the band in a larger cell. A formation energy has the Fermi level at the same method's conduction edge, counts F from ½F₂ and O from ½O₂ at rest, and has Kumagai and Oba's correction for a charge's images. A level (q/q′) is the Fermi level at which those charges' lowest forms tie. Unless they say otherwise, levels are counted from the same method's conduction edge in the perfect cell, with its atoms at rest, so a positive one is in the band. The valence edge is that cell's highest filled level, and a level under it means that the holes would rather be in the band. Two charges' forms may lie at different places, and what is calculated from both then includes the energy of that move. A site that has no such form, as one that traps nothing, has no value. At 30 sites of ten such defects in three compositions, r²SCAN's search was repeated with up to twice the starts and other random shakes. Of their 55 forms, 51 kept their energy within 0.05 eV. The other four differed by 0.3 to 0.5 eV (20 to 35% of r²SCAN's mean gap), two each way, so a search can miss a lower form. The two that fell were among the five traps beside F or Cl, so the level (+1/−1) may well be too high, there by 0.15 eV. In cells four times as large, relaxed again in r²SCAN at the lower cutoff and with no new search, 55 formation energies moved by 0.13 eV, and 39 levels by 0.12 (root mean squares; both about 9% of that gap). Those of charged added O, of two holes and of two trapped electrons moved by up to 0.5. At the same structures, 16 r²SCAN levels differed in VASP by 0.04 eV, and 47 formation energies by 0.08 (root mean squares; 3 and 6% of that gap). From each method's conduction edge, 27 two-electron levels of added O, and of N, F or Cl in an O's place, lay on average 0.60 eV higher in r²SCAN than in the RPA with G₀W₀'s edge, and 0.42 higher in HSE06 (20 and 14% of G₀W₀'s gap). DD-PBE0's and HISS's differed from the RPA's by 2 and 4% of it (root mean squares). No energy or level of this defect in an amorphous film was compared with a measurement, so those and their trends with composition are unchecked. In crystals, the enthalpies of making ZnF₂ and GaF₃ from their metals' oxides and F₂, with O₂ given off, were compared with measured ones, at 298 K and with r²SCAN's harmonic modes. HSE06's were 2.5% off (0.05 eV for each F; a root mean square), within our bar of 0.2 eV, r²SCAN's and DD-PBE0's 3%, and HISS's 6%. In crystalline In₂O₃ and ZnO, r²SCAN's search found no form that traps further electrons. That agrees with measured films of In₂O₃ and (Mg,Zn)O, in which F is a shallow donor, though most of their F gives no carrier. HSE06's gap of amorphous InGaZnO₄ is 21% under measured ones, and DD-PBE0's and HISS's are 8 to 9% over."], "members": [{"member": "cell 1, site 140 (InGa2)"}, {"member": "cell 1, site 98 (In4)", "note": "Its own metals are In3. A form of it settled lower while its hops were searched.", "r²SCAN": -1.52}, {"member": "cell 2, site 136 (In4)", "note": "Its own metals are In3.", "r²SCAN": -1.81}, {"member": "cell 2, site 171 (In3Ga)", "note": "Its own metals are In3.", "r²SCAN": -1.69}, {"member": "cell 3, site 166 (In2GaZn)", "note": "Its own metals are In2Ga. r²SCAN found no trap for further electrons at it. A form of it settled lower while its hops were searched.", "r²SCAN": -1.92}, {"member": "cell 3, site 84 (In3Ga)", "r²SCAN": -1.48}, {"member": "cell 4, site 133 (In3Zn)", "note": "Its own metals are In3.", "r²SCAN": -1.46}, {"member": "cell 4, site 168 (In2GaZn)", "r²SCAN": -1.26}, {"member": "cell 5, site 103 (In3)", "r²SCAN": -1.33}, {"member": "cell 5, site 151 (In2Ga)", "r²SCAN": -1.53}, {"member": "cell 6, site 170 (In3)", "note": "r²SCAN found no trap for further electrons at it. A form of it settled lower while its hops were searched.", "r²SCAN": -1.98}, {"member": "cell 6, site 86 (In3Zn)", "note": "Its own metals are In2Zn.", "r²SCAN": -1.48}, {"member": "cell 7, site 106 (In3)", "note": "A form of it settled lower while its hops were searched.", "r²SCAN": -1.78}, {"member": "cell 7, site 169 (In4)", "note": "r²SCAN found no trap for further electrons at it."}]}, {"quantity": "the formation energy at charge −1, in eV", "methods_and_checks": ["Plane-wave PAW DFT in our DFT code, in periodic amorphous cells of about 72 metal atoms that a learned potential quenched and r²SCAN relaxed. r²SCAN found the structures, and the hybrids are single points there. DD-PBE0 has 1/ε∞ of exact exchange, and HISS is a double range-separated hybrid. Each site is an O that was chosen at random, apart from its cell's others. \"HSE06, relaxed\" is no single point, but has each structure converged again in HSE06. At each charge DFT relaxed starting structures about the site. Where a first round of those gave a form of the wanted sort, with an even number of electrons, a learned potential proposed more. The lowest form of that sort was taken, which needn't be the lowest in the cell. Where hops were searched, it then settled, step by step, into any lower minimum that it reaches with its charge kept, either over less than 0.2 eV or, if that minimum is no hop away, by a way no higher than its lowest hop. The film wasn't annealed about it. At +1 it's the ion F⁻ at the chosen O's site, or within 2.5 Å of it. At −1, r²SCAN searched for a form that traps two further electrons on metals, of which one lies within 4.2 Å of that site or of the ion. Where there is none, or the level (+1/−1) lies over the conduction edge, it's a shallow donor as far as this search shows, and any such trap is at most metastable. Its starts had the ion at or beside its site, so that form and level are for an ion that has had no time to diffuse away. Parting into a neutral vacancy and a distant ion is often lower, and is estimated apart, where both were calculated. That adds the vacancy's formation energy to that of the added ion that is its cell's lowest in r²SCAN, with no interaction or barrier. Charge 0 wasn't searched, since all three traps of one electron that we tested gave it to the band in a larger cell. A formation energy has the Fermi level at the same method's conduction edge, counts F from ½F₂ and O from ½O₂ at rest, and has Kumagai and Oba's correction for a charge's images. A level (q/q′) is the Fermi level at which those charges' lowest forms tie. Unless they say otherwise, levels are counted from the same method's conduction edge in the perfect cell, with its atoms at rest, so a positive one is in the band. The valence edge is that cell's highest filled level, and a level under it means that the holes would rather be in the band. Two charges' forms may lie at different places, and what is calculated from both then includes the energy of that move. A site that has no such form, as one that traps nothing, has no value. At 30 sites of ten such defects in three compositions, r²SCAN's search was repeated with up to twice the starts and other random shakes. Of their 55 forms, 51 kept their energy within 0.05 eV. The other four differed by 0.3 to 0.5 eV (20 to 35% of r²SCAN's mean gap), two each way, so a search can miss a lower form. The two that fell were among the five traps beside F or Cl, so the level (+1/−1) may well be too high, there by 0.15 eV. In cells four times as large, relaxed again in r²SCAN at the lower cutoff and with no new search, 55 formation energies moved by 0.13 eV, and 39 levels by 0.12 (root mean squares; both about 9% of that gap). Those of charged added O, of two holes and of two trapped electrons moved by up to 0.5. At the same structures, 16 r²SCAN levels differed in VASP by 0.04 eV, and 47 formation energies by 0.08 (root mean squares; 3 and 6% of that gap). From each method's conduction edge, 27 two-electron levels of added O, and of N, F or Cl in an O's place, lay on average 0.60 eV higher in r²SCAN than in the RPA with G₀W₀'s edge, and 0.42 higher in HSE06 (20 and 14% of G₀W₀'s gap). DD-PBE0's and HISS's differed from the RPA's by 2 and 4% of it (root mean squares). No energy or level of this defect in an amorphous film was compared with a measurement, so those and their trends with composition are unchecked. In crystals, the enthalpies of making ZnF₂ and GaF₃ from their metals' oxides and F₂, with O₂ given off, were compared with measured ones, at 298 K and with r²SCAN's harmonic modes. HSE06's were 2.5% off (0.05 eV for each F; a root mean square), within our bar of 0.2 eV, r²SCAN's and DD-PBE0's 3%, and HISS's 6%. In crystalline In₂O₃ and ZnO, r²SCAN's search found no form that traps further electrons. That agrees with measured films of In₂O₃ and (Mg,Zn)O, in which F is a shallow donor, though most of their F gives no carrier. HSE06's gap of amorphous InGaZnO₄ is 21% under measured ones, and DD-PBE0's and HISS's are 8 to 9% over."], "members": [{"member": "cell 1, site 140 (InGa2)", "note": "One of its forms is shallow in r²SCAN."}, {"member": "cell 1, site 98 (In4)", "note": "Its own metals are In3. One of its forms is shallow in r²SCAN."}, {"member": "cell 2, site 136 (In4)", "note": "Its own metals are In3. One of its forms is shallow in r²SCAN."}, {"member": "cell 2, site 171 (In3Ga)", "note": "Its own metals are In3. One of its forms is shallow in r²SCAN."}, {"member": "cell 3, site 84 (In3Ga)", "note": "Its own metals are In2Ga. One of its forms is shallow in r²SCAN."}, {"member": "cell 4, site 133 (In3Zn)", "note": "Its own metals are In3. One of its forms is shallow in r²SCAN."}, {"member": "cell 4, site 168 (In2GaZn)", "note": "One of its forms is shallow in r²SCAN.", "r²SCAN": 0.6}, {"member": "cell 5, site 103 (In3)", "note": "One of its forms is shallow in r²SCAN."}, {"member": "cell 5, site 151 (In2Ga)", "note": "One of its forms is shallow in r²SCAN."}, {"member": "cell 6, site 86 (In3Zn)", "note": "One of its forms is shallow in r²SCAN."}, {"member": "cell 7, site 106 (In3)", "note": "Its own metals are In2. One of its forms is shallow in r²SCAN.", "r²SCAN": 0.07}]}, {"quantity": "the Fermi level at which the ion at charge +1 would take two electrons and part into a neutral vacancy and a distant ion, from the conduction edge, in eV", "methods_and_checks": ["Plane-wave PAW DFT in our DFT code, in periodic amorphous cells of about 72 metal atoms that a learned potential quenched and r²SCAN relaxed. r²SCAN found the structures, and the hybrids are single points there. DD-PBE0 has 1/ε∞ of exact exchange, and HISS is a double range-separated hybrid. Each site is an O that was chosen at random, apart from its cell's others. \"HSE06, relaxed\" is no single point, but has each structure converged again in HSE06. At each charge DFT relaxed starting structures about the site. Where a first round of those gave a form of the wanted sort, with an even number of electrons, a learned potential proposed more. The lowest form of that sort was taken, which needn't be the lowest in the cell. Where hops were searched, it then settled, step by step, into any lower minimum that it reaches with its charge kept, either over less than 0.2 eV or, if that minimum is no hop away, by a way no higher than its lowest hop. The film wasn't annealed about it. At +1 it's the ion F⁻ at the chosen O's site, or within 2.5 Å of it. At −1, r²SCAN searched for a form that traps two further electrons on metals, of which one lies within 4.2 Å of that site or of the ion. Where there is none, or the level (+1/−1) lies over the conduction edge, it's a shallow donor as far as this search shows, and any such trap is at most metastable. Its starts had the ion at or beside its site, so that form and level are for an ion that has had no time to diffuse away. Parting into a neutral vacancy and a distant ion is often lower, and is estimated apart, where both were calculated. That adds the vacancy's formation energy to that of the added ion that is its cell's lowest in r²SCAN, with no interaction or barrier. Charge 0 wasn't searched, since all three traps of one electron that we tested gave it to the band in a larger cell. A formation energy has the Fermi level at the same method's conduction edge, counts F from ½F₂ and O from ½O₂ at rest, and has Kumagai and Oba's correction for a charge's images. A level (q/q′) is the Fermi level at which those charges' lowest forms tie. Unless they say otherwise, levels are counted from the same method's conduction edge in the perfect cell, with its atoms at rest, so a positive one is in the band. The valence edge is that cell's highest filled level, and a level under it means that the holes would rather be in the band. Two charges' forms may lie at different places, and what is calculated from both then includes the energy of that move. A site that has no such form, as one that traps nothing, has no value. At 30 sites of ten such defects in three compositions, r²SCAN's search was repeated with up to twice the starts and other random shakes. Of their 55 forms, 51 kept their energy within 0.05 eV. The other four differed by 0.3 to 0.5 eV (20 to 35% of r²SCAN's mean gap), two each way, so a search can miss a lower form. The two that fell were among the five traps beside F or Cl, so the level (+1/−1) may well be too high, there by 0.15 eV. In cells four times as large, relaxed again in r²SCAN at the lower cutoff and with no new search, 55 formation energies moved by 0.13 eV, and 39 levels by 0.12 (root mean squares; both about 9% of that gap). Those of charged added O, of two holes and of two trapped electrons moved by up to 0.5. At the same structures, 16 r²SCAN levels differed in VASP by 0.04 eV, and 47 formation energies by 0.08 (root mean squares; 3 and 6% of that gap). From each method's conduction edge, 27 two-electron levels of added O, and of N, F or Cl in an O's place, lay on average 0.60 eV higher in r²SCAN than in the RPA with G₀W₀'s edge, and 0.42 higher in HSE06 (20 and 14% of G₀W₀'s gap). DD-PBE0's and HISS's differed from the RPA's by 2 and 4% of it (root mean squares). No energy or level of this defect in an amorphous film was compared with a measurement, so those and their trends with composition are unchecked. In crystals, the enthalpies of making ZnF₂ and GaF₃ from their metals' oxides and F₂, with O₂ given off, were compared with measured ones, at 298 K and with r²SCAN's harmonic modes. HSE06's were 2.5% off (0.05 eV for each F; a root mean square), within our bar of 0.2 eV, r²SCAN's and DD-PBE0's 3%, and HISS's 6%. In crystalline In₂O₃ and ZnO, r²SCAN's search found no form that traps further electrons. That agrees with measured films of In₂O₃ and (Mg,Zn)O, in which F is a shallow donor, though most of their F gives no carrier. HSE06's gap of amorphous InGaZnO₄ is 21% under measured ones, and DD-PBE0's and HISS's are 8 to 9% over."], "members": [{"member": "cell 1, site 140 (InGa2)"}, {"member": "cell 1, site 98 (In4)", "note": "A form of it settled lower while its hops were searched. The bare vacancy is shallow in r²SCAN.", "r²SCAN": 1.14}, {"member": "cell 2, site 136 (In4)", "r²SCAN": 1.2}, {"member": "cell 4, site 133 (In3Zn)", "note": "The bare vacancy is shallow in r²SCAN.", "r²SCAN": 1.01}, {"member": "cell 5, site 151 (In2Ga)", "r²SCAN": 0.87}, {"member": "cell 6, site 170 (In3)", "note": "A form of it settled lower while its hops were searched. The bare vacancy is shallow in r²SCAN.", "r²SCAN": 1.01}, {"member": "cell 6, site 86 (In3Zn)", "r²SCAN": 0.98}, {"member": "cell 7, site 106 (In3)", "note": "A form of it settled lower while its hops were searched."}]}, {"quantity": "the energy of filling the same site's vacancy from ½F₂, from charge 0 to +1, with electrons at the conduction edge, in eV", "methods_and_checks": ["Plane-wave PAW DFT in our DFT code, in periodic amorphous cells of about 72 metal atoms that a learned potential quenched and r²SCAN relaxed. r²SCAN found the structures, and the hybrids are single points there. DD-PBE0 has 1/ε∞ of exact exchange, and HISS is a double range-separated hybrid. Each site is an O that was chosen at random, apart from its cell's others. \"HSE06, relaxed\" is no single point, but has each structure converged again in HSE06. At each charge DFT relaxed starting structures about the site. Where a first round of those gave a form of the wanted sort, with an even number of electrons, a learned potential proposed more. The lowest form of that sort was taken, which needn't be the lowest in the cell. Where hops were searched, it then settled, step by step, into any lower minimum that it reaches with its charge kept, either over less than 0.2 eV or, if that minimum is no hop away, by a way no higher than its lowest hop. The film wasn't annealed about it. At +1 it's the ion F⁻ at the chosen O's site, or within 2.5 Å of it. At −1, r²SCAN searched for a form that traps two further electrons on metals, of which one lies within 4.2 Å of that site or of the ion. Where there is none, or the level (+1/−1) lies over the conduction edge, it's a shallow donor as far as this search shows, and any such trap is at most metastable. Its starts had the ion at or beside its site, so that form and level are for an ion that has had no time to diffuse away. Parting into a neutral vacancy and a distant ion is often lower, and is estimated apart, where both were calculated. That adds the vacancy's formation energy to that of the added ion that is its cell's lowest in r²SCAN, with no interaction or barrier. Charge 0 wasn't searched, since all three traps of one electron that we tested gave it to the band in a larger cell. A formation energy has the Fermi level at the same method's conduction edge, counts F from ½F₂ and O from ½O₂ at rest, and has Kumagai and Oba's correction for a charge's images. A level (q/q′) is the Fermi level at which those charges' lowest forms tie. Unless they say otherwise, levels are counted from the same method's conduction edge in the perfect cell, with its atoms at rest, so a positive one is in the band. The valence edge is that cell's highest filled level, and a level under it means that the holes would rather be in the band. Two charges' forms may lie at different places, and what is calculated from both then includes the energy of that move. A site that has no such form, as one that traps nothing, has no value. At 30 sites of ten such defects in three compositions, r²SCAN's search was repeated with up to twice the starts and other random shakes. Of their 55 forms, 51 kept their energy within 0.05 eV. The other four differed by 0.3 to 0.5 eV (20 to 35% of r²SCAN's mean gap), two each way, so a search can miss a lower form. The two that fell were among the five traps beside F or Cl, so the level (+1/−1) may well be too high, there by 0.15 eV. In cells four times as large, relaxed again in r²SCAN at the lower cutoff and with no new search, 55 formation energies moved by 0.13 eV, and 39 levels by 0.12 (root mean squares; both about 9% of that gap). Those of charged added O, of two holes and of two trapped electrons moved by up to 0.5. At the same structures, 16 r²SCAN levels differed in VASP by 0.04 eV, and 47 formation energies by 0.08 (root mean squares; 3 and 6% of that gap). From each method's conduction edge, 27 two-electron levels of added O, and of N, F or Cl in an O's place, lay on average 0.60 eV higher in r²SCAN than in the RPA with G₀W₀'s edge, and 0.42 higher in HSE06 (20 and 14% of G₀W₀'s gap). DD-PBE0's and HISS's differed from the RPA's by 2 and 4% of it (root mean squares). No energy or level of this defect in an amorphous film was compared with a measurement, so those and their trends with composition are unchecked. In crystals, the enthalpies of making ZnF₂ and GaF₃ from their metals' oxides and F₂, with O₂ given off, were compared with measured ones, at 298 K and with r²SCAN's harmonic modes. HSE06's were 2.5% off (0.05 eV for each F; a root mean square), within our bar of 0.2 eV, r²SCAN's and DD-PBE0's 3%, and HISS's 6%. In crystalline In₂O₃ and ZnO, r²SCAN's search found no form that traps further electrons. That agrees with measured films of In₂O₃ and (Mg,Zn)O, in which F is a shallow donor, though most of their F gives no carrier. HSE06's gap of amorphous InGaZnO₄ is 21% under measured ones, and DD-PBE0's and HISS's are 8 to 9% over."], "members": [{"member": "cell 1, site 140 (InGa2)", "r²SCAN": -4.92}, {"member": "cell 1, site 98 (In4)", "note": "The bare vacancy is shallow in r²SCAN.", "r²SCAN": -5.12}, {"member": "cell 2, site 136 (In4)", "r²SCAN": -5.38}, {"member": "cell 4, site 133 (In3Zn)", "note": "The bare vacancy is shallow in r²SCAN.", "r²SCAN": -5.08}, {"member": "cell 5, site 151 (In2Ga)", "r²SCAN": -5.24}, {"member": "cell 6, site 170 (In3)", "note": "The bare vacancy is shallow in r²SCAN.", "r²SCAN": -5.25}, {"member": "cell 6, site 86 (In3Zn)", "r²SCAN": -5.19}, {"member": "cell 7, site 106 (In3)", "r²SCAN": -4.97}], "agreement": {"margin": 0.05, "all methods": {"on_each_member's_sign": {"agree": 8, "disagree": 0}, "on_each_pair's_order": {"agree": 14, "disagree": 9, "too_close_to_tell": 5}}}}, {"quantity": "the energy of filling the same site's vacancy from ½F₂, from charge +2 to +1, with electrons at the conduction edge, in eV", "methods_and_checks": ["Plane-wave PAW DFT in our DFT code, in periodic amorphous cells of about 72 metal atoms that a learned potential quenched and r²SCAN relaxed. r²SCAN found the structures, and the hybrids are single points there. DD-PBE0 has 1/ε∞ of exact exchange, and HISS is a double range-separated hybrid. Each site is an O that was chosen at random, apart from its cell's others. \"HSE06, relaxed\" is no single point, but has each structure converged again in HSE06. At each charge DFT relaxed starting structures about the site. Where a first round of those gave a form of the wanted sort, with an even number of electrons, a learned potential proposed more. The lowest form of that sort was taken, which needn't be the lowest in the cell. Where hops were searched, it then settled, step by step, into any lower minimum that it reaches with its charge kept, either over less than 0.2 eV or, if that minimum is no hop away, by a way no higher than its lowest hop. The film wasn't annealed about it. At +1 it's the ion F⁻ at the chosen O's site, or within 2.5 Å of it. At −1, r²SCAN searched for a form that traps two further electrons on metals, of which one lies within 4.2 Å of that site or of the ion. Where there is none, or the level (+1/−1) lies over the conduction edge, it's a shallow donor as far as this search shows, and any such trap is at most metastable. Its starts had the ion at or beside its site, so that form and level are for an ion that has had no time to diffuse away. Parting into a neutral vacancy and a distant ion is often lower, and is estimated apart, where both were calculated. That adds the vacancy's formation energy to that of the added ion that is its cell's lowest in r²SCAN, with no interaction or barrier. Charge 0 wasn't searched, since all three traps of one electron that we tested gave it to the band in a larger cell. A formation energy has the Fermi level at the same method's conduction edge, counts F from ½F₂ and O from ½O₂ at rest, and has Kumagai and Oba's correction for a charge's images. A level (q/q′) is the Fermi level at which those charges' lowest forms tie. Unless they say otherwise, levels are counted from the same method's conduction edge in the perfect cell, with its atoms at rest, so a positive one is in the band. The valence edge is that cell's highest filled level, and a level under it means that the holes would rather be in the band. Two charges' forms may lie at different places, and what is calculated from both then includes the energy of that move. A site that has no such form, as one that traps nothing, has no value. At 30 sites of ten such defects in three compositions, r²SCAN's search was repeated with up to twice the starts and other random shakes. Of their 55 forms, 51 kept their energy within 0.05 eV. The other four differed by 0.3 to 0.5 eV (20 to 35% of r²SCAN's mean gap), two each way, so a search can miss a lower form. The two that fell were among the five traps beside F or Cl, so the level (+1/−1) may well be too high, there by 0.15 eV. In cells four times as large, relaxed again in r²SCAN at the lower cutoff and with no new search, 55 formation energies moved by 0.13 eV, and 39 levels by 0.12 (root mean squares; both about 9% of that gap). Those of charged added O, of two holes and of two trapped electrons moved by up to 0.5. At the same structures, 16 r²SCAN levels differed in VASP by 0.04 eV, and 47 formation energies by 0.08 (root mean squares; 3 and 6% of that gap). From each method's conduction edge, 27 two-electron levels of added O, and of N, F or Cl in an O's place, lay on average 0.60 eV higher in r²SCAN than in the RPA with G₀W₀'s edge, and 0.42 higher in HSE06 (20 and 14% of G₀W₀'s gap). DD-PBE0's and HISS's differed from the RPA's by 2 and 4% of it (root mean squares). No energy or level of this defect in an amorphous film was compared with a measurement, so those and their trends with composition are unchecked. In crystals, the enthalpies of making ZnF₂ and GaF₃ from their metals' oxides and F₂, with O₂ given off, were compared with measured ones, at 298 K and with r²SCAN's harmonic modes. HSE06's were 2.5% off (0.05 eV for each F; a root mean square), within our bar of 0.2 eV, r²SCAN's and DD-PBE0's 3%, and HISS's 6%. In crystalline In₂O₃ and ZnO, r²SCAN's search found no form that traps further electrons. That agrees with measured films of In₂O₃ and (Mg,Zn)O, in which F is a shallow donor, though most of their F gives no carrier. HSE06's gap of amorphous InGaZnO₄ is 21% under measured ones, and DD-PBE0's and HISS's are 8 to 9% over."], "members": [{"member": "cell 1, site 140 (InGa2)", "r²SCAN": -3.83}, {"member": "cell 1, site 98 (In4)", "r²SCAN": -3.63}, {"member": "cell 2, site 136 (In4)", "r²SCAN": -3.37}, {"member": "cell 2, site 171 (In3Ga)", "r²SCAN": -4.22}, {"member": "cell 3, site 166 (In2GaZn)", "r²SCAN": -3.8}, {"member": "cell 3, site 84 (In3Ga)", "r²SCAN": -4.3}, {"member": "cell 4, site 133 (In3Zn)", "r²SCAN": -4.29}, {"member": "cell 5, site 151 (In2Ga)", "r²SCAN": -3.96}, {"member": "cell 6, site 170 (In3)", "r²SCAN": -4.35}, {"member": "cell 6, site 86 (In3Zn)", "r²SCAN": -4.5}, {"member": "cell 7, site 106 (In3)", "r²SCAN": -4.12}], "agreement": {"margin": 0.05, "all methods": {"on_each_member's_sign": {"agree": 11, "disagree": 0}, "on_each_pair's_order": {"agree": 39, "disagree": 9, "too_close_to_tell": 7}}}}, {"quantity": "the barrier of the lowest hop found at charge +1 (F moves to another place), in eV"}]}